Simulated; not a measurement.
{"formula": "Pd17In4Se4", "space_group": "I4/m", "property": "relaxed structure and formation energy", "method": {"name": "r²SCAN", "program": "dft", "known_error": "On alloys and other crystals with few anions or none in our tests, it missed measured formation enthalpies by 0.05 eV per atom and volumes by 1.5% on average. Its competing phases and elements may have used any of our builds. Put on one zero, their energies agreed within 0.13 meV per atom in nine of ten, but about one magnetic run in fifty ended in another state."}, "notes": ["A learned potential took the relaxation's first steps, and DFT finished it. No distortion of lower symmetry was looked for, except any that an order of spins or orbitals brings, so the crystal may be unstable against one.", "The hull is built from a list of measured and predicted phases of these elements, in the same method. Most of those were relaxed by a learned potential and then loosely by DFT, which in a few left the potential's cell as it was.", "In our tests the cohesive energies of 22 transition metals missed by 0.4 eV per atom on average, and a compound carries its elements' errors in proportion.", "The states at the Fermi level are averaged over about 0.1 eV.", "A label such as Pd1 counts that element's sites, in the structure's order.", "Our list of phases has no other structure of this formula, so none was compared."], "values": {"formation_energy_eV_per_atom": -0.43, "energy_above_hull_meV_per_atom": 21, "cohesive_energy_eV_per_atom": 4.01, "band_gap_eV": 0.0, "states_at_fermi_level_per_eV_per_atom": 0.48, "unenhanced_sommerfeld_coefficient_mJ_per_K2_per_mol_of_atoms": 1.13, "density_g_per_cm3": 10.23, "volume_Å3_per_atom": 16.78, "magnetic_order": "none", "dimensions_of_bonding": 3, "is_polar": false, "nearest_neighbours_Å": {"Pd–Se": 2.44, "Pd–Pd": 2.73, "Pd–In": 2.8}, "neighbours": {"Pd1 and Pd5": "8 Pd at 2.81 to 2.90 Å and 4 In at 2.82 to 2.87 Å [cuboctahedron]", "Pd2": "3 Se (2 at 2.54 and 1 at 3.38 Å), 2 In at 2.80 and 2.81 Å and 7 Pd (2 at 2.81, 4 at 2.85 and 1 at 2.99 Å)", "Pd3": "3 Se (1 at 2.60 and 2 at 2.72 Å), 7 Pd at 2.85 to 3.10 Å and 2 In at 2.87 Å", "Pd4": "1 Se at 2.44 Å, 8 Pd at 2.73 to 3.10 Å and 3 In (2 at 2.80 and 1 at 2.99 Å)", "In": "12 Pd at 2.80 to 2.99 Å [cuboctahedron]", "Se": "7 Pd (6 at 2.44 to 2.72 and 1 at 3.38 Å)"}, "shortest_distances_of_other_pairs_Å": {"In–In": 3.99}, "lowest_mixture_of_other_formulas": [{"formula": "Pd3In", "space_group": "I4/mmm", "share_of_atoms": 0.554, "formation_energy_eV_per_atom": -0.503, "structure_is_from": "the Materials Project"}, {"formula": "Pd17Se15", "space_group": "Pm-3m", "share_of_atoms": 0.295, "formation_energy_eV_per_atom": -0.375, "structure_is_from": "the Materials Project"}, {"formula": "Pd5InSe", "space_group": "P4/mmm", "share_of_atoms": 0.151, "formation_energy_eV_per_atom": -0.411, "structure_is_from": "the Materials Project"}], "energy_above_that_mixture_meV_per_atom": 21}, "structure": {"cell": {"a": 14.503, "c": 3.989}, "sites": [["Pd", "2a", 0, 0, 0], ["Pd", "8h", 0.047, 0.2695, 0], ["Pd", "8h", 0.1974, 0.4108, 0], ["Pd", "8h", 0.2524, 0.6857, 0], ["Pd", "8h", 0.3644, 0.5212, 0], ["In", "8h", 0.1137, 0.838, 0], ["Se", "8h", 0.1261, 0.5749, 0]], "relaxed_in": "r²SCAN", "before_relaxation": {"source": "a calculated one from the Materials Project", "space_group": "I4/m", "cell": {"a": 14.582, "c": 4.037}, "sites": [["Pd", "2a", 0, 0, 0], ["Pd", "8h", 0.0453, 0.2723, 0], ["Pd", "8h", 0.1981, 0.4088, 0], ["Pd", "8h", 0.2483, 0.6846, 0], ["Pd", "8h", 0.3635, 0.5212, 0], ["In", "8h", 0.1155, 0.8384, 0], ["Se", "8h", 0.123, 0.5712, 0]]}}, "notes_on_the_results": {"notes": ["Through their 3 Se, Pd2 and Pd3 each share edges with 3 Pd, and corners with 12 Pd (Pd–Se–Pd 70 to 155°). Through its 1 Se, Pd4 shares corners with 6 Pd (Pd–Se–Pd 70 to 108°). That count leaves out In.", "The formation energy is relative to fcc Pd (ferromagnetic in r²SCAN, unlike the real metal; the moments lower that metal by about 10 meV per Pd atom), tetragonal In and trigonal Se.", "No lower state came from starting with parallel or opposed spins."]}, "run_times": {"relaxation_and_ground_state": ["The learned potential PET-MAD, first guess at the structure, which DFT may not use (25 atoms): 22 s on 4 vCPUs (AMD EPYC).", "r²SCAN single point, 3 runs (25 atoms): from 21 s (81 k-points, light settings) to 37 s (24 k-points, spin-polarised) on 4 vCPUs (AMD EPYC), summing to 89 s.", "r²SCAN single point, 14 runs: from 15 s (25 atoms, 81 k-points, spin-polarised, light settings) to 49 s (50 atoms, 40 k-points, spin-polarised, light settings) on 16 vCPUs (AMD EPYC), summing to 6.2 min.", "r²SCAN relaxation (25 atoms, 96 k-points, 7 steps): 37 s on 16 vCPUs (AMD EPYC).", "r²SCAN single point with band energies (25 atoms, 135 k-points, bands at 114 k-points): 39 s on 16 vCPUs (AMD EPYC).", "Together these used 2.1 vCPU-hours."]}}